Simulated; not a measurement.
{"formula": "Sc2Pd8Si", "space_group": "Immm", "property": "optical response and colour of a metal", "method": {"name": "r²SCAN", "program": "our DFT code", "known_error": "In our tests on 21 metals, its reflectance near 633 nm missed the measured one by 4 percentage points in the median, but by 19 to 28 in copper, TiN and AuAl₂, and in an earlier test by 38 in VN."}, "notes": ["The spectrum is that of independent particles, without local fields or spin–orbit coupling. The free electrons' damping isn't calculated, but taken as 0.1 eV. The transitions between bands are smeared by 0.1 eV, and their lifetimes, which would smooth peaks and dips, are left out.", "A reflectance is a flat surface's at normal incidence, and the colour is that of its mirror reflection in daylight. They and ε are means over polarisations. The film is free-standing and has that mean ε, and the sunlight is AM1.5G. The sphere is far smaller than the wavelength, and a value for a range is a mean over photon energy.", "The lowest plasmon is taken as the first energy at which ε₁ rises through zero with an ε₂ under 2, or under 5 if that zero is sharp."], "values": {"unscreened_plasma_energy_of_free_electrons_eV": 3.81, "least_unscreened_plasma_energy_over_polarisations_eV": 3.31, "polarisation_of_plasmon_and_onset": "along a", "lowest_plasmon_eV": null, "interband_onset_eV": null, "reflectance_percent": {"450 nm": 53, "550 nm": 51, "633 nm": 52, "650 nm": 52}, "permittivity_at_633_nm": {"ε1": 6.1, "ε2": 21}, "interband_ε2": {"0.5 eV": 66, "0.75 eV": 31, "1 eV": 24, "1.25 eV": 23, "1.5 eV": 19, "2 eV": 21, "3 eV": 16, "5 eV": 8.2}, "colour_CIELAB": {"L*": 77, "a*": 1, "b*": -1, "C*": 2}, "sunlight_absorbed_by_an_opaque_piece_percent": 44, "daylight_through_a_10_nm_film_percent": 21, "width_of_hyperbolic_range_eV": 0.0, "absorption_of_a_small_sphere_in_water_um2_per_um3": {"400 to 700 nm": 13, "700 to 1350 nm": 5.5}, "mean_interband_ε2_from_800_to_2500_nm": 29}, "structure": {"cell": {"a": 4.461, "b": 5.696, "c": 13.652}, "sites": [["Sc", "4i", 0, 0, 0.1888], ["Pd", "4g", 0, 0.2524, 0], ["Pd", "4j", 0.5, 0, 0.3135], ["Pd", "8l", 0, 0.257, 0.3675], ["Si", "2c", 0.5, 0.5, 0]], "relaxed_in": "r²SCAN", "starting_structure": "a calculated one from the Alexandria database"}, "ground_state": {"method": "r²SCAN", "program": "our DFT code", "energy_above_hull_meV_per_atom": 107, "magnetic_order": "none"}, "repeats": [{"of": "a metal's optical spectrum", "report": ["Where the record gives no value, any figure that this repeat has for it isn't a value either.", "Optical spectrum by independent particles, in VASP with r²SCAN, on the structure that r²SCAN relaxed in our DFT code, without local fields or spin–orbit coupling. It takes from our DFT code what the highest bands add to ε₁. The free electrons' damping isn't calculated, but taken as 0.1 eV. VASP smears the transitions by 0.25 eV, against 0.1 in our DFT code, so more of the lowest ones' absorption can show at 0.5 eV. VASP's usual k-meshes left some of the spectrum's values unsettled, so they are all from a denser run.", "The free electrons' plasma energy is 3.77 eV (4.4 along a, 3.4 along b and 3.4 along c). The plasmon is given for light polarised along a, where the crystal conducts best. That polarisation's ε₁ first rises through zero at 2.10 eV, but with an ε₂ of 14 that is too damped to count as a plasmon. That polarisation has no plasmon up to 24 eV.", "The transitions between bands give a mean ε₂ of 59 at 0.5 eV, 26 at 1 eV, 20 at 2 eV, 16 at 3 eV and 8.2 at 5 eV. For light polarised along a, their ε₂ is already over 1 at 0.3 eV, the lowest energy that is looked at, so no onset is given.", "At 633 nm (1.96 eV) the mean ε is 5.4 + 21i, which carries no surface plasmon at this wavelength, so that the quality −ε₁/ε₂ counts as 0, and a flat surface reflects 52%, as a mean over polarisations. By axis, ε is −1.3 + 14i along a, 6.2 + 25i along b and 11 + 23i along c. By axis it reflects 50% along a, 54% along b and 51% along c, a contrast of 3 points by the unrounded values.", "It reflects 52% at 450 nm, 51% at 550 nm and 52% at 650 nm. In daylight that is a lightness L* of 77, with a* = 0 (red is positive and green negative) and b* = 0 (yellow is positive and blue negative), for a chroma of 1.", "An opaque piece absorbs 45% of sunlight (AM1.5G), and a free film 10 nm thick, with its ε averaged over directions, would pass 22% of daylight.", "A sphere of it in water, far smaller than the wavelength, has a cross-section for absorption, in μm² for each μm³, of 13 from 400 to 700 nm and 5.4 from 700 to 1350 nm, as means over photon energy. It has no strong, clear peak between 0.5 and 5 eV, but rises to 64 by 5 eV. The sphere's plasmon needs ε₁ near −3.5 and a small ε₂.", "From 800 to 2500 nm the transitions between bands give a mean ε₂ of 30. Within that range their ε₂ is 59 at 0.5 eV, 36 at 0.75 eV, 26 at 1 eV, 23 at 1.25 eV and 20 at 1.5 eV.", "From 0.58 eV to 2.09 eV, ε₁ is negative for one polarisation and positive for another, and that is the widest of several such stretches. But to count as hyperbolic it has to be larger in size than ε₂ in both, and no such range is 0.05 eV wide. Within that stretch it comes nearest at 1.23 eV, where ε is −12 + 26i along a, 11 + 25i along b and 4.8 + 20i along c.", "These values are from the mean of the spectra on several k-meshes, whose plasma energies are 3.8, 3.8 and 3.8 eV."]}], "notes_on_the_results": {"notes": ["The free electrons' plasma energy is 3.81 eV (4.4 along a, 3.3 along b and 3.6 along c). The plasmon is given for light polarised along a, where the crystal conducts best. That polarisation's ε₁ first rises through zero at 2.14 eV, but with an ε₂ of 14 that is too damped to count as a plasmon. That polarisation has no plasmon up to 24 eV.", "For light polarised along a, the ε₂ of the transitions between bands is already over 1 at 0.3 eV, the lowest energy that is looked at, so no onset is given.", "At 633 nm, by axis, ε is −1.1 + 15i along a, 6.2 + 25i along b and 13 + 24i along c. Depending on the polarisation, it reflects 50% along a, 54% along b and 52% along c, a contrast of 4 points.", "The absorption of a small sphere of it in water has no strong, clear peak between 0.5 and 5 eV, but rises to 64 μm² per μm³ by 5 eV. The sphere's plasmon needs ε₁ near −3.5 and a small ε₂.", "From 0.68 eV to 2.13 eV, ε₁ is negative for one polarisation and positive for another, and that is the widest of several such stretches. But to count as hyperbolic it has to be larger in size than ε₂ in both, and no such range is 0.05 eV wide. Within that stretch it comes nearest at 1.52 eV, where ε is −9.8 + 18i along a, 10 + 25i along b and 9.0 + 16i along c."]}, "run_times": {"this_property": ["Our DFT code, r²SCAN single point with independent-particle optics (11 atoms, 432 k-points, 189 bands, k·p interpolation between the k-points): 3.4 min on 4 vCPUs (Intel Xeon)."]}}